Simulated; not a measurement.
{"material": "amorphous SiO₂/largely crystalline HfO₂ with an oxide layer of 50% Ce and 50% Dy", "family": "dipole layers between amorphous silica and largely crystalline hafnia", "design": {"dopant": "Ce", "codopant": "Dy", "share": 50}, "added_cations_1e14_per_cm2": {"Ce": 3.63, "Dy": 3.63}, "method": "Learned potentials made this structure. NEP89 quenched the two films, and PET-MAD relaxed them, and then, with every mass set to 25 u, melted the middle of the stack at 5000 K, held it at 3200 K for 4.5 ps, cooled it to 1400 K in 9 ps and then to 100 K, and relaxed it. r²SCAN in our DFT code at 500 eV (PAW, Γ point, dipole correction) then relaxed it for up to 12 steps, towards 0.12 eV/Å. Atoms tagged 0 stayed where the potentials put them, and those tagged 2 moved as one body. The undoped stacks' and crystalline oxides' values were calculated beforehand in our DFT code, with the same PAW files. A threshold shift is the vacuum step of a blank, which is the same stack with a layer of HfO₂, less this stack's. The learned potential is poor for open 4f shells, so it melted Y in place of Dy, and only the DFT relaxation tells the two apart. There Dy is trivalent, with its 4f electrons held in the core, so their levels are left out of the gap.", "check_against_measurements": "This method missed its check: for six elements, differences between mean shifts were 0.32 V off, where 0.25 was allowed and predicting no change gives 0.44. That supports a large change's direction, and not its size. The other quantities are unchecked. No measured shift was compared for Ce. Measured with Dy alone, in other stacks: about −0.25 V from a 1 nm cap, of which an unknown share reached the interface (Van Elshocht et al., Journal of Vacuum Science and Technology B 27, 209, 2009).", "limits": "There is no silicon channel, gate metal or fixed charge, and the layer was put at the interface by hand. The potentials have no explicit long-range electrostatics. PET-MAD's energies favour large dipoles more than r²SCAN's do, so it probably exaggerates differences between layers. The slab's free faces can set its gap. The melt's height is fixed by an assumed volume for each oxide, which the added thickness mostly repeats.", "note": "This is one small glass. Its step scatters from glass to glass by 0.6 to 1.2 V, depending on the layer, so only the mean of many is a prediction. A state's shares are as our DFT code divides it among the atoms, and another division would give other shares.", "caution": "Some of these results are doubtful; see the notes after them.", "zero_of_the_shifts": "The blank only adds HfO₂ to HfO₂, which should shift nothing, yet its vacuum step lies 0.26 ± 0.05 V from that of the stack with no layer, for an unknown cause. So the zero of these shifts is unsure by about that much, and those from the blank were mostly more negative than the measured ones.", "threshold_shift_of_all_cells_V": {"mean": -0.493, "standard_error": 0.064, "cells": 121, "mean_from_the_stack_with_no_layer": -0.224}, "r2SCAN": {"vacuum_step_hafnia_less_silica_eV": 0.094, "slab_gap_eV": 1.047, "highest_filled_state_shares": {"Si": 0.0, "O": 0.95, "Hf": 0.04, "Dy": 0.0, "Ce": 0.0}, "lowest_empty_state_shares": {"Si": 0.0, "O": 0.04, "Hf": 0.0, "Dy": 0.0, "Ce": 0.95}, "threshold_shift_V": -1.622, "largest_force_left_eV_per_angstrom": 0.118, "dopants": {"Ce": {"effective_coordination_number": 4.88, "oxygen_bond_angstrom": 2.251, "share_of_its_oxygens_on_Si": 0.15, "share_of_its_oxygens_on_Hf": 0.8}, "Dy": {"effective_coordination_number": 4.84, "oxygen_bond_angstrom": 2.236, "share_of_its_oxygens_on_Si": 0.28, "share_of_its_oxygens_on_Hf": 0.72}}, "Si_O_Si_bridges": 42, "oxygens_on_one_Si": 12, "O_O_bonds": 0}, "structure_from_the_learned_potentials": {"cell_angstrom": [10.5, 10.5, 29.0], "elements": "Si O O O O O O O O O Si O Si O O Si Si Si O O O O Si O O O O O Si O O Si O O O Si Si O O O O O O O O Si O Si O O Si Si Si O Si Si Si Si O O Si O O Si O O O Si O O Si O O O Hf Hf Hf O O Hf Hf O O O O Hf O O O Hf O O Hf O O O Hf O O Hf Hf Hf O Hf O O O O Hf O Hf O O O Hf Hf O O O O Hf O Hf O Hf O O O O Hf O O O O O O O Hf O O O O Hf Hf O Dy Dy O Ce Dy O O O O O Dy O O O O O Ce Ce O Ce O", "tags": "1011111110001011000010010010010011111100010010001011111110001100110001112112111111112222111212121212212112212222211121222121221212221121112112221111111111111111111111", "positions_angstrom": [[6.695, 2.731, 14.059], [1.604, 3.578, 8.432], [9.118, 1.602, 9.324], [2.023, 3.116, 10.854], [7.738, 5.497, 11.85], [8.114, 9.721, 9.683], [7.569, 10.382, 12.274], [5.691, 4.767, 10.322], [5.603, 9.764, 10.485], [5.848, 6.997, 8.795], [1.526, 3.075, 6.899], [8.261, 9.441, 5.168], [9.18, 2.6, 10.578], [1.726, 1.472, 6.834], [9.734, 7.228, 11.786], [0.391, 8.375, 11.658], [8.939, 3.014, 5.814], [4.393, 4.19, 6.841], [9.164, 0.213, 7.291], [5.529, 4.785, 5.783], [3.914, 1.206, 10.112], [5.599, 0.946, 5.997], [9.341, 0.075, 5.674], [0.071, 9.613, 12.624], [7.541, 5.536, 7.352], [2.897, 3.779, 6.236], [6.106, 3.678, 12.826], [0.413, 10.182, 5.412], [8.28, 0.438, 8.612], [1.841, 7.648, 11.953], [4.138, 5.215, 8.074], [7.196, 8.347, 5.8], [10.059, 3.896, 10.126], [7.212, 8.011, 11.547], [1.408, 0.715, 9.831], [3.346, 1.068, 17.467], [1.559, 9.664, 9.289], [8.271, 2.414, 13.839], [1.435, 9.415, 7.652], [3.192, 10.084, 5.764], [8.231, 4.339, 5.111], [9.922, 1.898, 11.807], [5.116, 2.912, 7.537], [6.744, 0.899, 8.326], [8.375, 6.718, 9.555], [7.1, 5.345, 5.793], [7.702, 2.66, 6.838], [7.386, 6.855, 8.296], [3.043, 9.251, 9.835], [7.171, 6.848, 5.113], [1.13, 4.079, 9.866], [4.866, 5.846, 9.403], [2.458, 1.518, 10.8], [7.656, 3.086, 10.814], [4.339, 10.209, 9.594], [8.303, 6.837, 11.172], [7.131, 9.548, 10.962], [1.708, 10.411, 6.395], [7.702, 8.119, 7.33], [9.097, 1.572, 5.022], [6.757, 4.258, 11.457], [6.2, 4.467, 18.197], [4.488, 10.1, 7.992], [6.295, 1.896, 7.135], [0.46, 8.786, 10.069], [2.534, 1.294, 12.396], [5.653, 8.899, 5.818], [4.717, 10.113, 6.383], [10.487, 3.394, 6.325], [1.481, 5.589, 10.28], [2.529, 6.309, 11.305], [3.833, 6.595, 10.386], [4.668, 5.965, 23.977], [6.491, 2.499, 20.252], [7.274, 0.646, 19.94], [6.106, 9.468, 22.451], [9.355, 0.636, 13.286], [2.308, 5.397, 15.254], [1.314, 9.341, 17.935], [0.532, 0.508, 19.068], [1.637, 7.829, 19.283], [8.947, 5.538, 16.109], [0.866, 9.43, 20.327], [9.109, 0.607, 19.534], [2.226, 5.967, 23.926], [0.856, 2.467, 22.445], [9.918, 9.467, 23.977], [4.992, 0.718, 22.159], [3.635, 7.545, 18.986], [3.041, 4.042, 16.602], [8.676, 5.934, 19.614], [10.24, 7.717, 22.163], [8.144, 10.204, 16.888], [4.993, 7.716, 22.164], [3.593, 8.236, 16.302], [10.242, 4.218, 22.161], [7.534, 4.317, 19.787], [2.226, 2.467, 23.919], [3.093, 2.91, 14.826], [8.772, 4.216, 23.554], [6.109, 2.467, 22.456], [0.41, 6.036, 15.996], [9.918, 5.966, 23.977], [7.525, 7.596, 19.652], [8.379, 8.733, 18.281], [4.992, 4.216, 22.163], [2.267, 0.715, 21.964], [4.454, 5.509, 16.715], [0.857, 5.968, 22.451], [2.226, 9.471, 23.924], [3.52, 4.214, 23.551], [7.477, 2.47, 23.933], [7.52, 4.212, 21.97], [2.913, 0.408, 16.018], [6.522, 2.59, 17.336], [4.637, 5.776, 18.784], [7.519, 0.722, 21.97], [2.034, 1.678, 18.151], [7.519, 7.717, 21.969], [4.667, 9.466, 23.975], [3.52, 0.715, 23.549], [3.089, 4.498, 18.697], [6.106, 5.966, 22.453], [6.143, 7.217, 18.088], [3.521, 7.715, 23.552], [7.476, 9.47, 23.924], [0.946, 3.992, 16.992], [2.27, 4.218, 21.965], [0.614, 2.44, 20.201], [8.771, 7.716, 23.553], [9.92, 2.465, 23.974], [10.24, 0.716, 22.159], [7.879, 1.65, 16.197], [4.082, 10.46, 18.363], [4.667, 2.464, 23.978], [6.635, 0.691, 18.044], [5.852, 1.355, 14.156], [4.875, 8.829, 17.609], [7.477, 5.968, 23.926], [8.647, 9.844, 14.906], [8.35, 3.237, 18.246], [2.269, 7.716, 21.969], [0.857, 9.467, 22.449], [8.772, 0.716, 23.554], [4.359, 9.171, 13.75], [0.934, 9.816, 15.868], [6.771, 5.81, 16.16], [6.504, 3.647, 15.458], [9.626, 2.882, 15.927], [6.535, 9.069, 14.084], [0.95, 7.75, 15.143], [2.906, 5.418, 12.592], [4.385, 2.351, 17.162], [0.095, 4.304, 14.412], [0.241, 1.402, 14.583], [3.816, 0.794, 14.075], [0.907, 6.553, 17.854], [6.303, 9.338, 16.246], [5.856, 7.001, 14.58], [1.03, 6.124, 20.347], [10.072, 0.559, 17.13], [1.718, 3.589, 13.414], [3.576, 7.19, 14.53], [6.432, 9.331, 20.27], [0.899, 4.311, 19.32], [6.102, 5.896, 20.3]]}, "structure_after_r2SCAN": {"cell_angstrom": [10.5, 10.5, 29.0], "elements": "Si O O O O O O O O O Si O Si O O Si Si Si O O O O Si O O O O O Si O O Si O O O Si Si O O O O O O O O Si O Si O O Si Si Si O Si Si Si Si O O Si O O Si O O O Si O O Si O O O Hf Hf Hf O O Hf Hf O O O O Hf O O O Hf O O Hf O O O Hf O O Hf Hf Hf O Hf O O O O Hf O Hf O O O Hf Hf O O O O Hf O Hf O Hf O O O O Hf O O O O O O O Hf O O O O Hf Hf O Dy Dy O Ce Dy O O O O O Dy O O O O O Ce Ce O Ce O", "tags": "1011111110001011000010010010010011111100010010001011111110001100110001112112111111112222111212121212212112212222211121222121221212221121112112221111111111111111111111", "positions_angstrom": [[6.454, 2.54, 13.926], [1.604, 3.578, 8.432], [9.126, 1.585, 9.328], [1.973, 3.065, 10.823], [7.684, 5.44, 11.83], [8.089, 9.697, 9.655], [7.479, 10.32, 12.223], [5.667, 4.737, 10.27], [5.548, 9.712, 10.461], [5.848, 6.997, 8.795], [1.526, 3.075, 6.899], [8.261, 9.441, 5.168], [9.152, 2.586, 10.578], [1.726, 1.472, 6.834], [9.694, 7.166, 11.776], [0.36, 8.306, 11.642], [8.939, 3.014, 5.814], [4.393, 4.19, 6.841], [9.164, 0.213, 7.291], [5.529, 4.785, 5.783], [3.86, 1.186, 10.086], [5.599, 0.946, 5.997], [9.341, 0.075, 5.674], [0.03, 9.543, 12.607], [7.541, 5.536, 7.352], [2.897, 3.779, 6.236], [5.99, 3.577, 12.722], [0.413, 10.182, 5.412], [8.28, 0.438, 8.612], [1.807, 7.591, 11.93], [4.138, 5.215, 8.074], [7.196, 8.347, 5.8], [10.032, 3.885, 10.135], [7.167, 7.953, 11.494], [1.344, 0.683, 9.75], [2.941, 0.779, 17.327], [1.517, 9.62, 9.28], [8.036, 2.207, 13.782], [1.435, 9.415, 7.652], [3.192, 10.084, 5.764], [8.231, 4.339, 5.111], [9.872, 1.896, 11.83], [5.116, 2.912, 7.537], [6.744, 0.899, 8.326], [8.381, 6.685, 9.543], [7.1, 5.345, 5.793], [7.702, 2.66, 6.838], [7.386, 6.855, 8.296], [3.002, 9.227, 9.83], [7.171, 6.848, 5.113], [1.101, 4.061, 9.855], [4.852, 5.85, 9.399], [2.382, 1.465, 10.74], [7.621, 3.054, 10.767], [4.293, 10.186, 9.585], [8.266, 6.777, 11.158], [7.08, 9.496, 10.907], [1.708, 10.411, 6.395], [7.702, 8.119, 7.33], [9.097, 1.572, 5.022], [6.7, 4.206, 11.413], [5.824, 4.172, 17.923], [4.488, 10.1, 7.992], [6.295, 1.896, 7.135], [0.424, 8.73, 10.053], [2.342, 1.126, 12.3], [5.653, 8.899, 5.818], [4.717, 10.113, 6.383], [10.487, 3.394, 6.325], [1.451, 5.573, 10.231], [2.496, 6.242, 11.295], [3.812, 6.567, 10.396], [4.097, 5.589, 23.676], [6.022, 2.131, 19.861], [6.788, 0.28, 19.659], [5.536, 9.092, 22.149], [9.206, 0.514, 13.23], [1.98, 5.093, 15.044], [0.952, 9.063, 17.703], [0.123, 0.197, 18.859], [1.307, 7.537, 19.046], [8.674, 5.242, 15.975], [0.319, 9.051, 20.048], [8.585, 0.246, 19.066], [1.655, 5.591, 23.624], [0.285, 2.091, 22.144], [9.348, 9.09, 23.675], [4.421, 0.342, 21.858], [3.326, 7.318, 18.825], [2.747, 3.77, 16.373], [8.261, 5.564, 19.407], [9.67, 7.341, 21.861], [7.942, 9.941, 16.792], [4.422, 7.34, 21.862], [3.607, 8.051, 16.228], [9.671, 3.842, 21.86], [7.102, 3.983, 19.534], [1.655, 2.091, 23.617], [2.806, 2.655, 14.644], [8.201, 3.839, 23.252], [5.538, 2.09, 22.154], [0.142, 5.78, 15.772], [9.348, 5.59, 23.675], [7.196, 7.23, 19.446], [8.1, 8.358, 18.119], [4.421, 3.839, 21.861], [1.697, 0.338, 21.662], [4.12, 5.279, 16.411], [0.286, 5.591, 22.149], [1.655, 9.094, 23.622], [2.949, 3.838, 23.25], [6.906, 2.093, 23.631], [6.949, 3.836, 21.668], [2.528, 0.153, 15.861], [6.119, 2.262, 17.151], [4.289, 5.589, 18.488], [6.949, 0.346, 21.668], [1.669, 1.437, 18.056], [6.948, 7.34, 21.668], [4.096, 9.09, 23.673], [2.949, 0.339, 23.247], [2.833, 4.202, 18.46], [5.535, 5.589, 22.151], [5.868, 6.893, 17.85], [2.95, 7.339, 23.251], [6.906, 9.094, 23.622], [0.652, 3.693, 16.786], [1.699, 3.842, 21.663], [0.079, 2.062, 19.964], [8.2, 7.34, 23.251], [9.349, 2.089, 23.672], [9.67, 0.34, 21.857], [7.526, 1.323, 16.08], [3.623, 10.172, 18.249], [4.096, 2.088, 23.676], [6.114, 0.23, 17.761], [5.565, 1.202, 13.965], [4.838, 8.747, 17.597], [6.906, 5.592, 23.624], [8.642, 9.64, 14.82], [7.984, 2.943, 17.999], [1.698, 7.34, 21.667], [0.286, 9.091, 22.148], [8.201, 0.34, 23.252], [4.197, 8.949, 13.658], [0.582, 9.58, 15.627], [6.504, 5.566, 16.012], [6.231, 3.392, 15.344], [9.265, 2.685, 15.88], [6.329, 8.776, 13.931], [0.767, 7.487, 14.964], [2.783, 5.298, 12.552], [4.011, 2.03, 16.972], [-0.257, 4.145, 14.217], [0.032, 1.357, 14.503], [3.563, 0.544, 13.976], [0.736, 6.266, 17.587], [6.24, 8.967, 16.051], [5.659, 6.724, 14.371], [0.567, 5.767, 20.045], [9.834, 0.41, 16.926], [1.373, 3.392, 13.313], [3.387, 6.948, 14.518], [5.889, 8.952, 19.863], [0.746, 3.898, 19.164], [5.663, 5.548, 20.034]]}, "notes_on_the_results": {"known_limit": "Where our DFT code holds a lanthanide's 4f shell in the core, it uses pslibrary's PAW files with an added f projector. That projector was set by agreement with VASP, so a repeat in VASP isn't wholly independent. "}, "run_times": ["melt and quench of 2 cells with the learned potential PET-MAD, 64 runs (166 atoms): 2,069 to 6,482 s each on 4 vCPUs (AMD EPYC, Intel Xeon).", "r²SCAN relaxation in our DFT code, 128 runs (166 atoms): 449 to 12,205 s each on 16 vCPUs (AMD EPYC, Intel Xeon).", "HSE06 single point in our DFT code, 3 runs (166 atoms): 586 to 864 s each on 16 vCPUs (AMD EPYC, Intel Xeon)."]}